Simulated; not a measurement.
{"formula": "In2GaAlTe4", "space_group": "C2", "property": "dielectric response", "method": {"name": "r²SCAN perturbation theory for the field, and r²SCAN+rVV10 finite displacements for the vibrations, at 0 K", "program": "dft", "known_error": "In our tests against measurements, in r²SCAN, electronic permittivities of main-group and closed-shell compounds were typically 4% too high (65 crystals), and static ones from 20 to 40 were 16% off (20, mostly measured at room temperature)."}, "notes": ["In our tests on crystals that have gaps under 1.5 eV and no Pb or Bi, the electronic permittivity was up to 40% off.", "The indices and the reflectance, at normal incidence, hold well below the gap and above the vibrations, and the polarisability is by Clausius and Mossotti's relation. A single permittivity is a mean over directions, and the single index and the reflectance follow from the mean electronic permittivity. The principal indices are listed lowest first, and the birefringence is their spread.", "Tensors have x along a and y in the plane of a and b, and a Born tensor is that of the atom at its site's listed position, with a row for each direction of the field. An element's sites are numbered in the structure's order.", "The listed frequencies are harmonic, at Γ and transverse, with each degenerate set given once. Stability away from Γ wasn't calculated.", "The values leave out spin–orbit coupling.", "The remaining notes are on the crystal's structure and ground state.", "Without spin–orbit coupling, a narrow gap in r²SCAN+rVV10 of a compound of Sb, Te, Hg or Tl can be too wide as well as too narrow."], "caution": "Some of these results are doubtful; see the notes after them.", "values": {"static_permittivity": 23.6, "electronic_permittivity": 14.9, "ionic_permittivity": 8.69, "refractive_index": 3.86, "principal_refractive_indices": [3.347, 3.546, 4.585], "birefringence": 1.237, "reflectance_below_the_gap": 0.347, "electronic_polarisability_Å3_per_formula_unit": 51.0, "static_permittivity_tensor": [[20.0, 0, -0.2], [0, 22.1, 0], [-0.2, 0, 28.8]], "electronic_permittivity_tensor": [[11.2, 0, 0.1], [0, 12.6, 0], [0.1, 0, 21.0]], "born_charges_e": [{"site": "In1", "mean": 2.32, "tensor": [[2.34, 0, -0.08], [0, 2.44, 0], [-0.42, 0, 2.18]]}, {"site": "In2", "mean": 2.4, "tensor": [[2.18, 0, 0.18], [0, 2.57, 0], [0.44, 0, 2.44]]}, {"site": "Ga", "mean": 2.92, "tensor": [[2.35, 0, 0.01], [0, 2.27, 0], [-0.11, 0, 4.12]]}, {"site": "Al", "mean": 2.66, "tensor": [[2.02, 0, 0.25], [0, 2.15, 0], [-0.68, 0, 3.82]]}, {"site": "Te1", "mean": -2.57, "tensor": [[-2.22, -0.55, -0.3], [-0.38, -2.41, -0.66], [0.35, -1.32, -3.08]]}, {"site": "Te2", "mean": -2.58, "tensor": [[-2.22, 0.63, 0.12], [0.46, -2.31, -0.87], [0.03, -0.89, -3.2]]}], "infrared_active_frequencies_cm-1": [21, 36, 41, 51, 62, 62, 72, 72, 82, 85, 93, 97, 98, 103, 138, 172, 182, 200, 263, 287, 316], "permittivity_that_each_adds": [0.04, 0.28, 0.0, 1.15, 0.72, 0.53, 1.35, 0.21, 0.08, 1.21, 0.78, 0.13, 0.33, 0.0, 0.0, 0.27, 0.34, 0.47, 0.19, 0.21, 0.4], "other_optical_frequencies_cm-1": [], "highest_polar_longitudinal_frequency_cm-1": 326}, "structure": {"cell": {"a": 8.89, "b": 10.439, "c": 7.126, "beta": 128.2}, "sites": [["In", "2a", 0, 0, 0], ["In", "2b", 0, 0.2508, 0.5], ["Ga", "2a", 0, 0.4194, 0], ["Al", "2b", 0, 0.6703, 0.5], ["Te", "4c", 0.2071, 0.5295, 0.429], ["Te", "4c", 0.2175, 0.7795, 0.9253]], "relaxed_in": "r²SCAN+rVV10", "starting_structure": "a calculated one from the Alexandria database"}, "ground_state": {"method": "r²SCAN+rVV10", "program": "dft", "energy_above_hull_meV_per_atom": 118, "magnetic_order": "none"}, "notes_on_the_results": {"notes": ["The least direct gap is only 0.64 eV in r²SCAN+rVV10, whose gaps are usually too narrow, so the electronic permittivity and the figures that grow with it may be too large. In our tests r²SCAN's ε∞ was 7% above measurement in GaAs, but 29% in Cu₂O, whose band edge has d states.", "Of the 8.69 that the ions add to the mean permittivity, 1.35 comes from the vibration at 72 cm⁻¹ (kinetic energy 52% Te and 44% In), 1.21 from that at 85 cm⁻¹ (76% Te and 15% In) and 1.15 from that at 51 cm⁻¹ (58% In, 26% Te and 13% Ga). The lowest vibration that adds 0.1 or more is at 36 cm⁻¹ (61% Te and 34% In), and adds 0.28. The polar vibrations' mean frequency, weighted by what each adds and taken over inverse squares, is 72 cm⁻¹. That leaves out those under 36 cm⁻¹, which together add only 0.04.", "The lowest optical vibration's kinetic energy is 52% Te and 47% In, and the highest one's 90% Al.", "In this method a strain lowers the structure's energy, so it is mechanically unstable, and these values are for it undistorted."]}, "run_times": {"this_property": ["r²SCAN+rVV10 finite-difference Γ-point phonons with their ground state (8 atoms, 168 k-points): 89 s on 16 vCPUs (AMD EPYC).", "r²SCAN DFPT permittivity and Born charges with their ground state (8 atoms, 168 k-points, further k-points of its own for the field's response): 64 s on 16 vCPUs (AMD EPYC).", "Together these used 41 vCPU-minutes."]}}